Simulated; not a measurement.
{"formula": "LaOS", "space_group": "Cmce", "property": "phonon spectrum", "method": {"name": "harmonic phonons by finite displacements in r²SCAN", "program": "The DFT code for the forces and phonopy 4.13 for the interpolation, with our own scripts for the force constants and sums", "known_error": "In our tests of r²SCAN on insulators without moments, the highest optical frequency at Γ, without any longitudinal shift, was typically 1.3% from the measured one (91 crystals) and the entropy at 298 K 1.2% (62), with nine in ten within about 6 and 4%, but one soft polar mode was 30% too low."}, "notes": ["The force constants are from frozen waves at 6 distinct wavevectors, on a superlattice that is at least 11 Å across.", "The LO–TO splitting is from Born charges and ε∞ found by perturbation theory with r²SCAN.", "The optical frequencies at Γ are without the shift of the longitudinal modes.", "The sums over the modes are given whether or not the crystal survives to each temperature, and leave out anharmonicity and thermal expansion.", "An instability between the calculated wavevectors could be missed, as could a weak one to a uniform strain.", "The Debye temperature is that of a Debye spectrum with the same mean frequency, and can lie far from the usual one, which rests on the sound waves.", "The dispersion's lines are in the reciprocal axes of the conventional cell, and run from Γ up to the wave that doubles the primitive cell. A point with * is interpolated, which is least sure for the lowest branches, and can make a real mode imaginary. At ζ = 0 the longitudinal modes have their shift for that direction.", "Wavevectors q are in the reciprocal axes of the conventional cell.", "The remaining notes are on the crystal's structure and ground state.", "The gap in r²SCAN is typically 20 to 30% too narrow, by our tests."], "values": {"has_imaginary_modes": false, "highest_frequency_cm-1": 508, "optical_frequencies_at_gamma_cm-1": [106, 111, 112, 114, 118, 124, 125, 127, 142, 167, 170, 189, 190, 192, 195, 202, 204, 212, 243, 257, 258, 264, 278, 284, 292, 301, 398, 399, 418, 482, 498, 501, 503], "highest_longitudinal_frequency_at_gamma_cm-1": 508, "frequencies_at_zone_boundary_cm-1": {"q = (1, 0, 0)": [44, 46, 88, 88, 106, 106, 112, 118, 126, 136, 136, 143, 147, 161, 188, 189, 190, 194, 206, 210, 239, 243, 258, 261, 265, 276, 285, 293, 303, 398, 400, 482, 498, 501, 503, 508], "q = (0, 0, 1/2)": [69, 69, 83, 83, 123, 123, 125, 125, 128, 128, 164, 164, 167, 167, 169, 169, 185, 185, 201, 201, 206, 206, 264, 264, 293, 293, 326, 326, 354, 354, 467, 467, 475, 475, 491, 491], "q = (1/2, 1/2, 0)": [75, 75, 82, 82, 111, 111, 128, 128, 136, 136, 163, 163, 165, 165, 173, 173, 184, 184, 200, 200, 205, 205, 260, 260, 292, 292, 343, 343, 349, 349, 461, 461, 474, 474, 491, 491], "q = (1/2, 1/2, 1/2)": [77, 77, 92, 92, 98, 98, 99, 99, 105, 105, 163, 163, 179, 179, 179, 179, 197, 197, 200, 200, 204, 204, 314, 314, 315, 315, 346, 346, 346, 346, 448, 448, 449, 449, 488, 488], "q = (1, 0, 1/2)": [81, 81, 83, 83, 101, 101, 127, 127, 142, 142, 161, 161, 165, 165, 179, 179, 181, 181, 199, 199, 202, 202, 264, 264, 295, 295, 331, 331, 361, 361, 454, 454, 473, 473, 491, 491]}, "dispersion_cm-1": {"(ζ, 0, 0)": {"ζ = 0": [0, 0, 0, 106, 111, 112, 114, 118, 124, 125, 127, 142, 170, 189, 190, 192, 195, 202, 204, 212, 225, 243, 257, 260, 264, 278, 284, 292, 301, 398, 399, 482, 498, 501, 503, 508], "ζ = 1/2*": [29, 29, 63, 100, 100, 106, 114, 115, 127, 132, 132, 142, 165, 178, 189, 189, 192, 194, 207, 208, 234, 243, 257, 260, 265, 277, 285, 293, 302, 398, 400, 482, 497, 499, 505, 508], "ζ = 1": [44, 46, 88, 88, 106, 106, 112, 118, 126, 136, 136, 143, 147, 161, 188, 189, 190, 194, 206, 210, 239, 243, 258, 261, 265, 276, 285, 293, 303, 398, 400, 482, 498, 501, 503, 508]}, "(0, ζ, 0)": {"ζ = 0": [0, 0, 0, 106, 111, 112, 118, 123, 124, 125, 127, 142, 167, 170, 189, 192, 194, 195, 202, 207, 212, 243, 257, 258, 264, 278, 292, 301, 398, 399, 418, 432, 482, 498, 501, 503], "ζ = 1/2*": [67, 81, 82, 85, 103, 123, 125, 128, 128, 142, 162, 162, 164, 167, 169, 178, 182, 187, 196, 199, 205, 207, 260, 261, 291, 293, 342, 343, 343, 357, 455, 471, 471, 471, 491, 491], "ζ = 1": [44, 46, 88, 88, 106, 106, 112, 118, 126, 136, 136, 143, 147, 161, 188, 189, 190, 194, 206, 210, 239, 243, 258, 261, 265, 276, 285, 293, 303, 398, 400, 482, 498, 501, 503, 508]}, "(0, 0, ζ)": {"ζ = 0": [0, 0, 0, 106, 111, 114, 118, 122, 124, 125, 127, 142, 167, 170, 190, 192, 195, 196, 202, 204, 212, 243, 258, 264, 274, 278, 284, 292, 398, 399, 418, 434, 482, 498, 501, 503], "ζ = 1/4*": [33, 46, 76, 100, 109, 111, 123, 124, 127, 129, 137, 153, 166, 167, 184, 186, 186, 196, 198, 200, 206, 232, 260, 275, 284, 286, 296, 297, 377, 385, 438, 448, 485, 492, 494, 498], "ζ = 1/2": [69, 69, 83, 83, 123, 123, 125, 125, 128, 128, 164, 164, 167, 167, 169, 169, 185, 185, 201, 201, 206, 206, 264, 264, 293, 293, 326, 326, 354, 354, 467, 467, 475, 475, 491, 491]}}, "density_of_states": {"bin_width_cm-1": 40, "percent_of_modes": [1, 5, 16, 10, 22, 7, 4, 11, 4, 4, 1, 7, 8]}, "mean_frequency_cm-1": 238, "mean_frequency_by_element_cm-1": {"La": 136, "O": 353, "S": 224}, "debye_temperature_of_the_mean_frequency_K": 456, "widest_gap_cm-1": 14, "branch_groups": [{"branches": 22, "range_cm-1": [0, 243], "kinetic_energy_percent": {"La": 53, "S": 45}}, {"branches": 14, "range_cm-1": [257, 508], "kinetic_energy_percent": {"O": 82, "S": 16}}], "zero_point_energy_meV_per_atom": 44.2, "vibrational_free_energy_meV_per_atom": {"50 K": 44, "100 K": 41, "200 K": 27, "298 K": 3, "600 K": -110, "1000 K": -318}, "vibrational_entropy_J_per_K_mol_atoms": {"50 K": 2.2, "100 K": 8.0, "200 K": 19.0, "298 K": 27.2, "600 K": 43.5, "1000 K": 55.9}, "isochoric_heat_capacity_J_per_K_mol_atoms": {"50 K": 5.0, "100 K": 12.1, "200 K": 19.2, "298 K": 21.9, "600 K": 24.1, "1000 K": 24.6}, "isochoric_specific_heat_at_298_K_J_per_g_K": 0.351, "mean_on_site_force_constant_N_per_m": {"La": 182, "O": 125, "S": 125}, "rms_displacement_along_one_axis_at_298_K_Å": {"La": 0.073, "O": 0.086, "S": 0.099}, "rms_displacement_along_one_axis_at_0_K_Å": {"La": 0.033, "O": 0.058, "S": 0.055}, "rms_displacement_by_axis_at_298_K_Å": {"La": {"a": 0.076, "b": 0.072, "c": 0.072}, "O": {"a": 0.095, "b": 0.081, "c": 0.082}, "S": {"a": 0.097, "b": 0.1, "c": 0.101}}}, "measured": ["Measured: highest zone-centre phonon 498 cm⁻¹ (powder, Raman)."], "structure": {"cell": {"a": 13.27, "b": 5.95, "c": 5.945}, "sites": [["La", "8d", 0.1612, 0, 0], ["O", "8e", 0.25, 0.2442, 0.25], ["S", "8f", 0, 0.1247, 0.625]], "relaxed_in": "r²SCAN", "starting_structure": "a calculated one from the Materials Project"}, "ground_state": {"method": "r²SCAN", "program": "dft", "energy_above_hull_meV_per_atom": 0, "magnetic_order": "none"}, "notes_on_the_results": {"notes": ["The zone's boundary is listed only where a wave doubles the cell. The softest mode there has 89% of its kinetic energy on La and 10% on O, and moves the atoms mostly along c.", "The remaining notes are on the crystal's structure and ground state.", "The crystal's relaxation began in space group Pbcm with 24 atoms in the primitive cell, and ended within 0.03 Å of the higher symmetry of space group Cmce."]}, "run_times": {"this_property": ["r²SCAN single point (12 atoms, 128 k-points): 14 s on 4 vCPUs (AMD EPYC).", "r²SCAN single point, 48 runs: from 10 s (12 atoms, 128 k-points) to 59 s (24 atoms, 64 k-points) on 16 vCPUs, summing to 19 min.", "r²SCAN DFPT permittivity and Born charges with their ground state (12 atoms, 64 k-points, further k-points of its own for the field's response): 28 s on 16 vCPUs (AMD EPYC).", "phonopy, phonon spectrum and thermal properties from given force constants (12 atoms): 3 s on 4 vCPUs (AMD EPYC).", "phonopy, phonon density of states from given force constants (12 atoms): 2 s on 4 vCPUs (AMD EPYC).", "phonopy, phonon dispersion from given force constants (12 atoms): 2 s on 4 vCPUs (AMD EPYC).", "Together these used 5.2 vCPU-hours."]}}